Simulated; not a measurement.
{"formula": "Pt2CrSe6", "space_group": "C2/m", "property": "lattice thermal conductivity", "of": {"temperature_K": 600}, "method": {"name": "the phonons' Boltzmann equation with three-phonon, four-phonon and isotope scattering but none by electrons or spins, and wave-like tunnelling between branches, on forces from r²SCAN+rVV10", "program": "The DFT code, phono3py 4.13 and FourPhonon 1.3, with our own scripts for the force constants", "known_error": "In our test on six metals, against the lattice's part in published calculations that have the electrons' scattering, three came within 15% and three were about 2 to 4 times too high, and four carbides and nitrides that we checked for their high values were 4 to 9 times too high."}, "notes": ["The crystal is taken as perfectly ordered, and any mixing of its elements on one kind of site, as in a solid solution, would usually lower the conductivity, and greatly if their masses differ widely.", "The conductivity is a mean over directions, for the perfect lattice as it is at 0 K, whether or not that survives to this temperature.", "The force constants were fitted to the forces in 158 randomly displaced supercells, without the long-range forces of Born charges, which need a gap.", "Across weak bonds the value is the least sure: in three layered crystals, other random supercells moved it by 11 to 24%, and the ratio of the best direction to the worst by up to 37%.", "The forces are those of the ferromagnetic state that was calculated, at 0 K. Heat that the spins carry is left out, and so is their scattering of phonons. That scattering would lower the lattice's part, above all where the spins are disordered.", "The strongest bonds set the cubic forces' share, which says little of a loosely held atom.", "The carriers' medians are weighted by the heat that each mode carries, and that of the free path needn't be the product of the other two. These medians follow whichever modes still carry the heat, so more scattering can raise them.", "The carriers' speed along a direction is only its part that way, and the figures that name no direction are of the mean.", "Branches are counted from the lowest at each wavevector.", "The phonons' mesh has 1,190 wavevectors, and a listed mode's share of the heat is that of all its equivalent wavevectors together. The modes nearest Γ also stand for the longer waves that the mesh misses, so their shares, and those of the lowest frequencies, depend on the mesh.", "Tunnelling between branches is in the conductivity, and is left out of the shares of the heat and of the medians.", "An element's sites are numbered in the order in which the structure lists them.", "The heat capacity and the diffusivity too are the vibrations' alone.", "The supercells' electrons are smeared by 0.2 eV, which weakens any anomaly that comes from the Fermi surface.", "Wavevectors q are in the reciprocal axes of the conventional cell.", "The values leave out spin–orbit coupling.", "The remaining notes are on the crystal's structure and ground state.", "Without a U, r²SCAN+rVV10 can turn an insulating sulfide or selenide with moments into a metal, as r²SCAN did GaV₄S₈ in our tests, though most such metals had no gap in HSE06 either.", "r²SCAN+rVV10 can give a metal moments that are too large, or that the real one lacks, and can choose the wrong order."], "caution": "Some of these results are doubtful; see the notes after them.", "values": {"conductivity_W_per_m_K": 4.3, "conductivity_by_axis_W_per_m_K": {"a": 0.85, "b": 8.7, "c": 2.7}, "principal_conductivities_W_per_m_K": [0.8, 3.5, 8.7], "isotopically_pure_conductivity_W_per_m_K": 4.4, "conductivity_in_100_nm_grains_W_per_m_K": 3.4, "conductivity_by_axis_within_one_100_nm_grain_W_per_m_K": {"a": 0.62, "b": 6.8, "c": 2.0}, "frequency_below_which_heat_is_carried_in_100_nm_grains_cm-1": {"50%": 57, "90%": 101}, "percent_of_heat_by_the_lowest_three_branches_in_100_nm_grains": 61, "lattice_thermal_diffusivity_mm2_per_s": 2.3, "isochoric_heat_capacity_MJ_per_m3_K": 1.88, "heat_carriers": {"median_free_path_nm": 21, "median_speed_km_per_s": 1.9, "median_lifetime_ps": 9.5, "percent_of_heat_capacity_that_carries_half_the_heat": 4.0}, "heat_carriers_along_the_best_direction": {"median_speed_km_per_s": 1.8, "median_lifetime_ps": 8.7, "percent_of_heat_capacity_that_carries_half_the_heat": 3.4}, "heat_carriers_along_the_worst_direction": {"median_speed_km_per_s": 0.9, "median_lifetime_ps": 17, "percent_of_heat_capacity_that_carries_half_the_heat": 0.44}, "frequency_below_which_heat_is_carried_cm-1": {"50%": 50, "90%": 94}, "percent_of_heat_by_frequency_cm-1": {"0 to 20": 13, "20 to 40": 23, "40 to 60": 25, "60 to 80": 21, "80 to 100": 8, "100 to 120": 4, "over 120": 5}, "percent_of_heat_by_branch": {"1": 22, "2": 22, "3": 22, "4": 10, "5": 8, "6": 4, "7 to 27": 12}, "modes_that_carry_the_most_heat": [{"branch": 3, "at": "q = (0, 1/17, 0)", "equivalent_wavevectors": 2, "frequency_cm-1": 20, "speed_km_per_s": 3.7, "lifetime_ps": 68, "percent_of_heat": 1.6}, {"branch": 3, "at": "q = (1/5, 1/17, −1/7)", "equivalent_wavevectors": 4, "frequency_cm-1": 22, "speed_km_per_s": 3.1, "lifetime_ps": 46, "percent_of_heat": 1.4}, {"branch": 3, "at": "q = (0, 0, 1/7)", "equivalent_wavevectors": 2, "frequency_cm-1": 18, "speed_km_per_s": 3.5, "lifetime_ps": 59, "percent_of_heat": 1.1}, {"branch": 3, "at": "q = (1/5, 1/17, 0)", "equivalent_wavevectors": 4, "frequency_cm-1": 25, "speed_km_per_s": 3.3, "lifetime_ps": 29, "percent_of_heat": 1.0}, {"branch": 3, "at": "q = (0, 1/17, 1/7)", "equivalent_wavevectors": 4, "frequency_cm-1": 26, "speed_km_per_s": 3.4, "lifetime_ps": 27, "percent_of_heat": 0.9}, {"branch": 2, "at": "q = (0, 1/17, 1/7)", "equivalent_wavevectors": 4, "frequency_cm-1": 15, "speed_km_per_s": 2.0, "lifetime_ps": 59, "percent_of_heat": 0.7}, {"branch": 3, "at": "q = (1/5, 0, 0)", "equivalent_wavevectors": 2, "frequency_cm-1": 17, "speed_km_per_s": 2.6, "lifetime_ps": 50, "percent_of_heat": 0.7}, {"branch": 3, "at": "q = (1/5, 2/17, −1/7)", "equivalent_wavevectors": 4, "frequency_cm-1": 40, "speed_km_per_s": 3.5, "lifetime_ps": 21, "percent_of_heat": 0.6}], "heat_capacity_weighted_anharmonic_linewidth_percent_of_frequency": 2.1, "that_linewidth_without_four_phonon_scattering_percent": 0.9, "cubic_forces_at_classical_thermal_displacements_percent_of_harmonic": 24, "four_phonon_percent_of_heat_carrying_phonons_scattering": 13, "tunnelling_percent_of_conductivity": 2}, "structure": {"cell": {"a": 11.425, "b": 3.69, "c": 10.235, "beta": 115.25}, "sites": [["Pt", "4i", 0.3367, 0, 0.67], ["Cr", "2a", 0, 0, 0], ["Se", "4i", 0.001, 0, 0.7544], ["Se", "4i", 0.3266, 0, 0.4205], ["Se", "4i", 0.3347, 0, 0.914]], "relaxed_in": "r²SCAN+rVV10", "starting_structure": "a calculated one from the Alexandria database"}, "ground_state": {"method": "r²SCAN+rVV10", "program": "dft", "energy_above_hull_meV_per_atom": 39, "magnetic_order": "ferromagnetic"}, "notes_on_the_results": {"notes": ["Its phonons live so long that scattering by electrons, which is left out, may well dominate. So the conductivity may be several times too high, and fall too fast with temperature.", "The direction of the lowest principal value lies 8° from a.", "In r²SCAN+rVV10 the crystal has no gap, or one of under 0.1 eV. Heat that electrons carry, which is most of a good metal's, is left out, and so is their scattering of phonons. In our test, InAs, InSb and black phosphorus, whose calculated gaps are under 0.1 eV, came within 13% of their measured conductivities. Cu, TiC and θ-TaN came within 15% of the lattice's part in published calculations that have that scattering, but W was 4 times as high. Al was about 2 to 3.5 times as high as published even without it. TiN, HfN, TaC and NbC, which were checked for their high values, were 4 to 9 times as high as published lattice parts.", "The conductivity would be 21% higher without four-phonon scattering, and 14% lower in the relaxation-time approximation.", "Our own correction for the longest sound waves, which phono3py's mesh samples poorly, gives 5% of the conductivity.", "The grains' walls are taken to scatter every phonon. The conductivity in grains includes 0.10 W/(m K) of tunnelling, which was calculated again with the walls' scattering added to the modes' widths. The values by axis within one grain include tunnelling.", "By the fitted force constants, the lowest optical mode at Γ is 61 cm⁻¹, moving the atoms mostly along b, with 70% of its kinetic energy on Se (58% on Se3), 18% on Cr and 12% on Pt; and the lowest mode of the waves that double the cell, at q = (1, 0, 1/2), is 13 cm⁻¹, moving the atoms mostly along b, with 53% of its kinetic energy on Se (20% on Se3 and 16% on Se1) and 41% on Pt. Under 40 cm⁻¹ the fit can be off by tens of cm⁻¹, and can hide a weak instability. A mode can be low because its atoms are heavy, so these shares needn't show which atom is held most loosely.", "A separate calculation of its harmonic spectrum, by frozen waves, found no imaginary mode at its own wavevectors."]}, "run_times": {"this_property": ["Drawing of randomly displaced supercells: 2 s on 4 vCPUs (AMD EPYC).", "r²SCAN+rVV10 single point, 162 runs (spin-polarised): from 21 s (27 atoms, 3×3×3 k-mesh) to 4.2 min (45 atoms, 48 k-points) on 16 vCPUs, summing to 3.5 h.", "phono3py and FourPhonon, phonon Boltzmann transport with three-phonon scattering and randomly sampled four-phonon processes, after a fit of force constants to given forces (9 atoms, 1,190 three-phonon q-points): 5.6 min on 16 vCPUs (AMD EPYC).", "Together these used 57 vCPU-hours."]}}